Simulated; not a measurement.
{"formula": "C10H4O4Pb", "space_group": "P-1", "property": "relaxed structure and formation energy", "method": {"name": "r²SCAN+rVV10", "program": "our DFT code", "known_error": "On molecular and organic crystals with hydrogen in our tests, none with a Hubbard U, it put 14 formation energies 0.1 eV per atom below their measured enthalpies, and made volumes 5% too small, on average. Its competing phases and elements may have used any of our builds. Put on one zero, their energies agreed within 0.13 meV per atom in nine of ten, but about one magnetic run in fifty ended in another state."}, "notes": ["The values with spin–orbit coupling rest on a further run, with no atom moved. All the others leave it out. In our tests on six compounds, our DFT code and VASP differed by 0.01 eV per atom on average in the coupling's effect on the formation energy.", "The hull is built from a list of measured and predicted phases of these elements, in the same method. Most of those were relaxed by a learned potential and then loosely by DFT, which in a few left the potential's cell as it was.", "Without spin–orbit coupling, which lowers free atoms of Tl, Pb, Bi and Po, the cohesive energy is too high.", "The formation energy leaves out zero-point energy, which matters with so much hydrogen.", "An organic compound can lie far above the hull and still keep, since its bonds change only over high barriers.", "The groups are judged by their atoms' distances, and leave out bonds to metals.", "A label such as Pb1 counts that element's sites, in the structure's order.", "The formation energy is relative to fcc Pb, H₂ molecules, graphite and O₂ molecules.", "Our list of phases has no other structure of this formula, so none was compared.", "The gap in r²SCAN+rVV10 is typically 20 to 30% too narrow, by our tests."], "structure": {"cell": {"a": 9.403, "b": 9.969, "c": 10.1, "alpha": 101.47, "beta": 91.79, "gamma": 108.52}, "sites": [["Pb", "2i", 0.0615, 0.4695, 0.1804], ["Pb", "2i", 0.2797, 0.901, 0.0485], ["H", "2i", 0.0004, 0.0392, 0.8233], ["H", "2i", 0.1717, 0.54, 0.5367], ["H", "2i", 0.1947, 0.2649, 0.5186], ["H", "2i", 0.2563, 0.8594, 0.5399], ["H", "2i", 0.2542, 0.3668, 0.9755], ["H", "2i", 0.442, 0.794, 0.2611], ["H", "2i", 0.518, 0.1403, 0.2693], ["H", "2i", 0.492, 0.3869, 0.293], ["C", "2i", 0.0202, 0.2775, 0.7245], ["C", "2i", 0.0632, 0.0453, 0.7354], ["C", "2i", 0.0856, 0.1615, 0.6724], ["C", "2i", 0.0875, 0.8083, 0.7493], ["C", "2i", 0.1222, 0.9358, 0.6857], ["C", "2i", 0.1745, 0.1724, 0.565], ["C", "2i", 0.2099, 0.9448, 0.5773], ["C", "2i", 0.241, 0.0662, 0.5194], ["C", "2i", 0.2539, 0.5545, 0.4652], ["C", "2i", 0.2996, 0.6139, 0.8866], ["C", "2i", 0.3369, 0.3815, 0.903], ["C", "2i", 0.3424, 0.0861, 0.4182], ["C", "2i", 0.3485, 0.5724, 0.386], ["C", "2i", 0.3657, 0.1512, 0.9351], ["C", "2i", 0.3723, 0.5016, 0.8447], ["C", "2i", 0.4071, 0.2776, 0.8689], ["C", "2i", 0.4339, 0.1116, 0.3372], ["C", "2i", 0.4548, 0.5885, 0.2883], ["C", "2i", 0.4784, 0.5184, 0.7509], ["C", "2i", 0.491, 0.7094, 0.2285], ["O", "2i", 0.0457, 0.3845, 0.6677], ["O", "2i", 0.0555, 0.731, 0.1746], ["O", "2i", 0.0696, 0.8266, 0.8754], ["O", "2i", 0.0701, 0.6853, 0.6758], ["O", "2i", 0.1778, 0.579, 0.9441], ["O", "2i", 0.2745, 0.1454, 0.0231], ["O", "2i", 0.3624, 0.7396, 0.8695], ["O", "2i", 0.4232, 0.0509, 0.8979]], "relaxed_in": "r²SCAN+rVV10", "before_relaxation": {"source": "a measured one from the Crystallography Open Database", "space_group": "P-1", "cell": {"a": 9.379, "b": 10.013, "c": 10.318, "alpha": 100.15, "beta": 91.41, "gamma": 107.94}, "sites": [["Pb", "2i", 0.0571, 0.4698, 0.1823], ["Pb", "2i", 0.2769, 0.8955, 0.0416], ["H", "2i", 0.0144, 0.0442, 0.8127], ["H", "2i", 0.1782, 0.5472, 0.5207], ["H", "2i", 0.1976, 0.2572, 0.528], ["H", "2i", 0.2433, 0.87, 0.5386], ["H", "2i", 0.2671, 0.3717, 0.9699], ["H", "2i", 0.4466, 0.7829, 0.2515], ["H", "2i", 0.4943, 0.1276, 0.2674], ["H", "2i", 0.496, 0.4006, 0.286], ["C", "2i", 0.0244, 0.2809, 0.7254], ["C", "2i", 0.0655, 0.0464, 0.7343], ["C", "2i", 0.0855, 0.1619, 0.6721], ["C", "2i", 0.0871, 0.8094, 0.7476], ["C", "2i", 0.1177, 0.9347, 0.6855], ["C", "2i", 0.178, 0.1753, 0.5676], ["C", "2i", 0.2071, 0.9461, 0.5752], ["C", "2i", 0.2409, 0.0699, 0.5219], ["C", "2i", 0.254, 0.5589, 0.4603], ["C", "2i", 0.3021, 0.6148, 0.8898], ["C", "2i", 0.3376, 0.381, 0.9048], ["C", "2i", 0.3418, 0.087, 0.4143], ["C", "2i", 0.3504, 0.5738, 0.3834], ["C", "2i", 0.3629, 0.1462, 0.935], ["C", "2i", 0.3741, 0.5004, 0.848], ["C", "2i", 0.4027, 0.2736, 0.8681], ["C", "2i", 0.4258, 0.1094, 0.3334], ["C", "2i", 0.4529, 0.5896, 0.2841], ["C", "2i", 0.479, 0.5169, 0.7531], ["C", "2i", 0.492, 0.7106, 0.2264], ["O", "2i", 0.0519, 0.391, 0.6733], ["O", "2i", 0.0518, 0.7307, 0.1769], ["O", "2i", 0.0717, 0.8251, 0.872], ["O", "2i", 0.073, 0.6891, 0.6776], ["O", "2i", 0.1786, 0.5791, 0.9441], ["O", "2i", 0.2682, 0.138, 0.0187], ["O", "2i", 0.3673, 0.7387, 0.8758], ["O", "2i", 0.4238, 0.0489, 0.8996]]}}, "values": {"formation_energy_eV_per_atom": -0.325, "energy_above_hull_meV_per_atom": 287, "cohesive_energy_eV_per_atom": 5.64, "band_gap_eV": 3.08, "gap_is_direct": false, "least_direct_gap_eV": 3.14, "density_g_per_cm3": 3.0, "volume_Å3_per_atom": 11.52, "magnetic_order": "none", "formation_energy_with_spin_orbit_eV_per_atom": -0.308, "band_gap_with_spin_orbit_eV": 3.05, "least_direct_gap_with_spin_orbit_eV": 3.12, "covalent_groups_of_non_metals_per_formula_unit": {"C10H4O4": 1}, "dimensions_of_bonding": 2, "is_polar": false, "nearest_neighbours_Å": {"H–C": 1.07, "C–C": 1.21, "C–O": 1.25, "Pb–O": 2.37}, "neighbours": {"Pb1": "6 O at 2.37 to 2.92 Å and 5 C at 2.86 to 3.24 Å [1 more C at 3.57 Å]", "Pb2": "7 O at 2.42 to 3.00 Å", "H1, H2, H3, H4, H5, H6, H7 and H8": "1 C at 1.07 to 1.09 Å", "C1, C4, C10 and C14": "2 O at 1.25 to 1.28 Å (122 to 123° apart) and 1 C at 1.49 Å", "C2, C6, C7, C11, C19 and C20": "1 H at 1.08 to 1.09 Å and 2 C at 1.39 to 1.41 Å (C–C–C 120 to 121°)", "C3, C5, C8, C15, C16 and C18": "3 C at 1.39 to 1.49 Å", "C9 and C17": "1 H at 1.07 Å and 1 C at 1.21 Å", "C12": "2 C at 1.21 and 1.42 Å (176° apart)", "C13": "2 C at 1.21 and 1.42 Å (177° apart) and 1 Pb at 3.11 Å", "O1, O4, O6 and O7": "1 C at 1.25 to 1.27 Å and 1 Pb at 2.37 to 2.52 Å (C–O–Pb 92 to 105°)", "O2 and O8": "1 C at 1.26 to 1.28 Å and 2 Pb at 2.47 to 2.77 Å", "O3": "1 C at 1.27 Å and 2 Pb at 2.42 and 2.74 Å", "O5": "1 C at 1.28 Å and 3 Pb (1 at 2.40, 1 at 2.92 and 1 at 3.00 Å)"}, "shortest_distances_of_other_pairs_Å": {"Pb–C": 2.85}, "lowest_mixture_of_other_formulas": [{"formula": "C", "share_of_atoms": 0.482}, {"formula": "Pb3(CO3)2(OH)2", "space_group": "C2", "share_of_atoms": 0.263, "formation_energy_eV_per_atom": -1.428, "structure_is_from": "our own calculations"}, {"formula": "H2O", "space_group": "R-3", "share_of_atoms": 0.21, "formation_energy_eV_per_atom": -1.067, "structure_is_from": "the Materials Project"}, {"formula": "CH4", "space_group": "I-43m", "share_of_atoms": 0.044, "formation_energy_eV_per_atom": -0.258, "structure_is_from": "the Materials Project"}], "energy_above_that_mixture_meV_per_atom": 287}, "measured": ["Measured at 100 K: a = 9.379 Å, b = 10.013 Å, c = 10.318 Å, α = 100.15°, β = 91.41° and γ = 107.94° (Chem.Commun., 2014; COD 7115947). The relaxed volume is 3.2% smaller. In the measured cell, the relaxed fractional coordinates put every atom but H within 0.09 Å of its measured place, and every H within 0.22 Å. A measured place of H is often rough, above all where it was found with X-rays, which hardly see H and put it too near the atom that it is bonded to. One C atom's nearest C in the measured crystal lies at 1.17 Å, and in the relaxed one those two lie 1.21 Å apart. Either the calculation or the measurement may be at fault, since published coordinates are often much less sure than the cell."], "notes_on_the_results": {"notes": ["DFT reaches this structure both by itself and after a learned potential has taken the relaxation's first steps. No distortion of lower symmetry was looked for, except any that an order of spins or orbitals brings, so the crystal may be unstable against one.", "Through its 6 O, Pb1 shares edges with 3 Pb. Through its 7 O, Pb2 shares edges with 3 Pb. That count leaves out C.", "The strongest bonds, judged by their lengths, form layers, and the shortest contact between those is H–O at 2.14 Å. Between atoms other than H it is C–O at 3.13 Å.", "No moments survive from a start with parallel spins.", "The band gap is indirect, from Γ to the zone-boundary point k = (0.5, −0.5, 0.5). The least direct gap lies at Γ. Here k is in the reciprocal axes of the conventional cell."]}, "run_times": {"relaxation_and_ground_state": ["The learned potential PET-MAD, first guess at the structure, which DFT may not use (76 atoms): 34 s on 4 vCPUs (Intel Xeon).", "Our DFT code, r²SCAN+rVV10 single point, 3 runs (76 atoms): from 10 s (8 k-points) to 24 s (12 k-points, spin-polarised) on 16 vCPUs (AMD EPYC), summing to 51 s.", "Our DFT code, r²SCAN+rVV10 relaxation, 4 runs (76 atoms): from 20 s (18 k-points, 2 steps) to 56 s (12 k-points, 14 steps) on 16 vCPUs, summing to 2.3 min.", "Our DFT code, r²SCAN+rVV10 single point with band energies, 2 runs (76 atoms, 18 k-points): 14 s (bands at 14 k-points) and 25 s (bands at 37 k-points) on 16 vCPUs (AMD EPYC).", "Our DFT code, r²SCAN+rVV10+SOC single point with band energies (76 atoms, 8 k-points, bands at 13 k-points): 39 s on 16 vCPUs (AMD EPYC).", "Together these used 74 vCPU-minutes."]}}